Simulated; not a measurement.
{"formula": "Pb2SnS3", "space_group": "Imm2", "property": "refractive index and optical absorption", "method": {"name": "r²SCAN+rVV10 by independent particles, moved to HSE06's gap, without excitons, local fields, phonons or spin–orbit coupling", "program": "dft", "known_error": "In our test on PbTe, whose gap spin–orbit coupling nearly closes, this method falsely made it a solar cell of 28% efficiency."}, "notes": ["Coordinates of k are in the reciprocal axes of the conventional cell.", "The remaining notes are on the crystal's structure and ground state.", "Without spin–orbit coupling, the gap in r²SCAN+rVV10 of a compound of Pb, Bi or Po can be far wider than the real one, as it is in PbTe and Bi₂Te₃.", "With spin–orbit coupling a gap in r²SCAN+rVV10 is usually too narrow, so it needn't be nearer the real one than the gap without."], "caution": "Some of these results are doubtful; see the notes after them.", "values": {"refractive_index_at_long_wavelengths": 4.25, "electronic_permittivity": 18.1, "refractive_index_at_589_nm": 4.57, "refractive_index_at_589_nm_by_polarisation": {"along a": 4.4, "along b": 4.65, "along c": 4.64}, "birefringence_at_long_wavelengths": 0.111, "birefringence_at_589_nm": 0.25, "abbe_number": null, "onset_of_direct_absorption_at_1_per_μm_eV": 0.55, "onset_above_band_gap_eV": 0.17, "onset_of_direct_absorption_at_10_per_μm_eV": 1.46, "direct_absorption_at_589_nm_per_μm": 28, "efficiency_of_an_ideal_solar_cell_0.5_μm_thick_by_direct_absorption_percent": 8.3}, "structure": {"cell": {"a": 5.892, "b": 12.486, "c": 4.178}, "sites": [["Pb", "4d", 0, 0.3328, 0], ["Sn", "2a", 0, 0, 0.0127], ["S", "2b", 0, 0.5, 0.4853], ["S", "4d", 0, 0.1616, 0.4789]], "relaxed_in": "r²SCAN+rVV10", "starting_structure": "a calculated one from the Alexandria database"}, "ground_state": {"method": "r²SCAN+rVV10", "program": "dft", "energy_above_hull_meV_per_atom": 35, "magnetic_order": "none"}, "notes_on_the_results": {"notes": ["Spin–orbit coupling takes much of HSE06's gap, so this spectrum, which lacks it, may be far from the real one.", "Every transition is moved up by 0.21 eV, which makes the least direct gap 0.38 eV, as in HSE06. That is also its band gap.", "The transition across r²SCAN+rVV10's least direct gap, at the zone-boundary point k = (0.5, 0.5, 0), is weak: its Kane energy 2|p|²/m is 0.86 eV, as a mean over polarisations (0.83 along a, 1.7 along b and 0.00 along c). The first transition at that point whose mean Kane energy is 1 eV or more lies 1.51 eV higher.", "Some polarisation reaches 1 per μm at 0.41 eV, and at 0.56 eV all of them do, a spread of 0.15 eV. By axis, it is first reached at 0.55 eV along a, 0.41 eV along b and 0.56 eV along c.", "Up to 7 eV, the mean ε₂, smoothed by 0.1 eV, has a peak of 26 at 3.3 eV.", "Light of 589 nm lies above the direct gap, so the index there is the real part of a complex one, which we haven't tested and which can change fast with the wavelength. The mean index rises by 0.0183 from 656 to 486 nm, for an Abbe number of 195.0, which doesn't count, since the crystal absorbs at or near those wavelengths.", "Sunlight (AM1.5G) offers 67.2 mA/cm² above the band gap of 0.38 eV, of which a film 500 nm thick on a mirror, with no reflection at its front, absorbs 65.0. With only the radiative loss of a perfect absorber with that gap, a film's efficiency would be 8.3%. That is as uncertain as the absorption near the edge.", "The shift exceeds the gap that it corrects, so the strength of the absorption near the edge is uncertain. If p, d or f levels of Pb form a band edge, spin–orbit coupling mixes them, which can brighten a weak or forbidden transition, though not one that parity forbids, and can shrink the spread between polarisations.", "Spin–orbit coupling, which is left out, narrows the least direct gap by 0.32 eV, and may move the onsets by as much. A solar cell's efficiency could be far from this one.", "Spin–orbit coupling may invert these bands, which would make this spectrum's edge false.", "The onsets share the error of HSE06's gap. In our tests on 27 semiconductors to which it gave under 1 eV, HSE06 missed the measured gap by 0.2 eV on average."]}, "run_times": {"this_property": ["HSE06 single point with band energies, 3 runs (6 atoms, 135 k-points): from 13 s to 26 s (both of those: bands at 5 k-points) on 16 vCPUs, summing to 64 s.", "r²SCAN+rVV10 single point with independent-particle optics (6 atoms, 192 k-points, 96-point k-mesh for the optics, 59 bands, k·p interpolation between the k-points): 41 s on 4 vCPUs (Intel Xeon).", "r²SCAN+rVV10 single point with independent-particle optics (6 atoms, 192 k-points, 1 k-point for the optics, 9 empty bands): 34 s on 4 vCPUs (Intel Xeon).", "Together these used 22 vCPU-minutes."]}}